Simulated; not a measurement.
{"formula": "NaRu2P2", "space_group": "I4/mmm", "property": "Mössbauer parameters", "of": {"nucleus": "99Ru"}, "method": {"name": "r²SCAN", "program": "dft", "known_error": "In our tests its isomer shifts missed 11 measured ones by 0.06 mm/s on average, of a range of 1.9."}, "notes": ["The parameters are for atoms at rest. Velocities are for the γ ray of 89.4 keV. The coupling is eQVzz, for the excited level's tabulated quadrupole moment Q of +231 mb (Stone, IAEA, INDC(NDS)-0833, 2021).", "The isomer shift is against Ru metal, from the density at the nucleus by a straight line that is fitted to the measured shifts of 11 sites. Four of those are complex ions, which we calculated in salts of our own choice. We haven't compared this nucleus's calculated couplings with measured ones."], "values": {"sites": {"Ru": {"isomer_shift_mm_per_s": -0.43, "quadrupole_coupling_mm_per_s": 0.34, "Vzz_1e21_V_per_m2": 4.33, "asymmetry": 0, "Vzz_axis": "along c"}}}, "structure": {"cell": {"a": 4.033, "c": 9.509}, "sites": [["Na", "2a", 0, 0, 0], ["Ru", "4d", 0, 0.5, 0.25], ["P", "4e", 0, 0, 0.3691]], "relaxed_in": "r²SCAN", "starting_structure": "a calculated one, made by putting other elements into a structure from the Materials Project or the Crystallography Open Database and relaxing it with the learned potential PET-OMat"}, "ground_state": {"method": "r²SCAN", "program": "dft", "energy_above_hull_meV_per_atom": 0, "magnetic_order": "none"}, "notes_on_the_results": {"notes": ["By Löwdin's projections, Ru's d orbitals hold 7.58 electrons, and dxy + dx²−y² − (dxz + dyz)/2 − dz² is −0.26, with z along the axis of Vzz. These counts move charge from anions to cations, so they compare only between sites with like neighbours, and to about 0.03 electron. A positive imbalance makes Vzz more positive, but uneven p orbitals, which aren't counted, often outweigh it."]}, "run_times": {"this_property": ["r²SCAN single point with electric field gradients, 2 runs (5 atoms): 17 s (3,087 k-points) and 31 s (4,800 k-points) on 4 vCPUs (Intel Xeon).", "r²SCAN single point (5 atoms, 1,152 k-points): 10 s on 4 vCPUs (Intel Xeon).", "Together these used 3.9 vCPU-minutes."]}}